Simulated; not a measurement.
{"material": "amorphous SiO₂/largely crystalline HfO₂ with an oxide layer of 75% B and 25% Ga", "family": "dipole layers between amorphous silica and largely crystalline hafnia", "design": {"dopant": "B", "codopant": "Ga", "share": 25}, "added_cations_1e14_per_cm2": {"B": 5.44, "Ga": 1.81}, "method": "Learned potentials made this structure. NEP89 quenched the two films, and PET-MAD relaxed them, and then, with every mass set to 25 u, melted the middle of the stack at 5000 K, held it at 3200 K for 4.5 ps, cooled it to 1400 K in 9 ps and then to 100 K, and relaxed it. r²SCAN at 500 eV (PAW, Γ point, dipole correction) then relaxed it for up to 12 steps, towards 0.12 eV/Å. Atoms tagged 0 stayed where the potentials put them, and those tagged 2 moved as one body. The undoped stacks' and crystalline oxides' values were calculated beforehand in the DFT code, with the same PAW files. A threshold shift is the vacuum step of a blank, which is the same stack with a layer of HfO₂, less this stack's.", "check_against_measurements": "This method missed its check: for six elements, differences between mean shifts were 0.32 V off, where 0.25 was allowed and predicting no change gives 0.44. That supports a large change's direction, and not its size. The other quantities are unchecked. No measured shift was compared for B. No measured shift was compared for Ga.", "limits": "There is no silicon channel, gate metal or fixed charge, and the layer was put at the interface by hand. The potentials have no explicit long-range electrostatics. PET-MAD's energies favour large dipoles more than r²SCAN's do, so it probably exaggerates differences between layers. The slab's free faces can set its gap. The melt's height is fixed by an assumed volume for each oxide, which the added thickness mostly repeats.", "note": "This is one small glass. Its step scatters from glass to glass by 0.6 to 1.2 V, depending on the layer, so only the mean of many is a prediction. A state's shares are as the DFT code divides it among the atoms, and another division would give other shares.", "zero_of_the_shifts": "The blank only adds HfO₂ to HfO₂, which should shift nothing, yet its vacuum step lies 0.26 ± 0.05 V from that of the stack with no layer, for an unknown cause. So the zero of these shifts is unsure by about that much, and those from the blank were mostly more negative than the measured ones.", "threshold_shift_of_all_cells_V": {"mean": 0.026, "standard_error": 0.08, "cells": 128, "mean_from_the_stack_with_no_layer": 0.29}, "r2SCAN": {"vacuum_step_hafnia_less_silica_eV": -1.713, "slab_gap_eV": 4.456, "highest_filled_state_shares": {"O": 0.96, "Si": 0.03, "Hf": 0.01, "B": 0.0, "Ga": 0.0}, "lowest_empty_state_shares": {"O": 0.4, "Si": 0.0, "Hf": 0.59, "B": 0.0, "Ga": 0.01}, "threshold_shift_V": 0.423, "largest_force_left_eV_per_angstrom": 0.049, "dopants": {"B": {"effective_coordination_number": 2.98, "oxygen_bond_angstrom": 1.365, "share_of_its_oxygens_on_Si": 0.33, "share_of_its_oxygens_on_Hf": 0.53}, "Ga": {"effective_coordination_number": 3.79, "oxygen_bond_angstrom": 1.829, "share_of_its_oxygens_on_Si": 0.12, "share_of_its_oxygens_on_Hf": 0.88}}, "Si_O_Si_bridges": 44, "oxygens_on_one_Si": 8, "O_O_bonds": 0}, "structure_from_the_learned_potentials": {"cell_angstrom": [10.5, 10.5, 28.0], "elements": "O O O Si O Si Si Si Si O O O Si O O Si O O Si O Si O O Si O Si O Si O Si O O O O O Si O O Si O Si O O O O O O Si O O O O O O O Si O Si Si Si Si O Si O O O O O Si O O O O Hf O Hf Hf O O O O O O O O O Hf Hf O O O Hf O Hf O O O O Hf O Hf O O O Hf O Hf Hf O O O O Hf Hf Hf O Hf Hf O Hf O O O Hf Hf Hf O O O Hf O Hf O O O O O O O O Hf O O O O O B Ga B O O O O O O B B B O O B O Ga O", "tags": "10100111100101111100001100001000111111010101001000010001111010110101010022122122122221112121112222212211211121221221111211112212122111212111122211111111111111111111", "positions_angstrom": [[3.254, 5.355, 9.408], [8.64, 5.703, 7.281], [2.307, 9.85, 8.94], [5.654, 4.928, 6.471], [6.681, 10.021, 8.58], [5.977, 0.94, 8.829], [8.579, 5.614, 14.096], [3.732, 6.639, 10.221], [1.768, 4.872, 8.984], [6.353, 4.644, 7.917], [8.553, 8.902, 7.162], [10.337, 10.482, 12.217], [1.719, 0.686, 8.262], [7.968, 0.826, 11.802], [7.173, 6.232, 11.316], [9.007, 10.133, 11.363], [4.586, 0.748, 9.639], [8.478, 8.648, 11.803], [2.967, 1.622, 5.693], [2.766, 3.223, 5.382], [8.082, 9.222, 8.66], [2.188, 3.916, 7.75], [7.695, 7.852, 9.433], [1.465, 2.493, 10.772], [8.873, 7.211, 5.134], [7.969, 4.474, 8.128], [9.904, 9.843, 5.122], [2.728, 4.519, 6.335], [8.998, 5.105, 12.594], [0.227, 0.651, 5.663], [0.451, 7.987, 6.503], [4.494, 1.259, 5.199], [7.28, 3.492, 11.761], [9.091, 10.038, 9.701], [8.425, 4.584, 9.706], [2.942, 8.408, 9.042], [1.175, 1.573, 9.478], [5.952, 8.571, 11.419], [8.563, 2.838, 5.74], [2.986, 2.136, 11.24], [8.208, 5.837, 5.71], [6.918, 1.928, 9.702], [2.876, 1.287, 7.287], [5.477, 1.68, 11.912], [8.455, 3.114, 7.354], [5.592, 3.574, 5.606], [4.511, 6.006, 11.455], [9.53, 8.482, 5.949], [0.432, 0.506, 7.278], [6.58, 5.996, 5.663], [1.726, 0.815, 5.0], [2.354, 7.574, 10.357], [4.114, 5.325, 6.597], [0.811, 6.047, 8.289], [7.326, 1.817, 5.324], [7.312, 7.805, 11.012], [3.856, 10.132, 11.92], [4.18, 1.052, 11.19], [4.894, 9.038, 12.553], [1.43, 6.865, 7.037], [6.947, 1.988, 11.325], [1.761, 5.754, 5.886], [8.017, 4.85, 11.291], [1.185, 4.02, 10.238], [8.563, 4.352, 5.054], [4.408, 5.41, 13.65], [5.712, 1.647, 7.438], [4.478, 7.849, 9.368], [5.797, 2.002, 5.867], [7.003, 6.0, 14.249], [2.737, 7.598, 7.668], [9.898, 2.016, 5.359], [8.226, 3.127, 21.186], [9.699, 10.126, 22.571], [1.042, 7.801, 15.11], [9.701, 3.126, 22.571], [1.862, 8.376, 21.468], [6.857, 8.38, 19.198], [0.495, 4.874, 22.938], [2.975, 6.626, 21.183], [6.553, 3.475, 17.049], [5.696, 6.628, 20.989], [8.554, 1.377, 22.999], [3.303, 4.876, 22.997], [8.224, 6.629, 21.187], [6.912, 4.753, 19.345], [5.694, 3.046, 18.953], [2.753, 8.784, 17.467], [0.494, 8.377, 22.941], [3.901, 4.193, 15.579], [5.695, 10.126, 20.99], [5.44, 10.075, 18.909], [4.227, 1.407, 19.39], [0.391, 6.659, 18.806], [0.449, 3.125, 20.983], [5.743, 1.376, 22.946], [2.977, 3.126, 21.182], [8.555, 8.378, 23.0], [4.449, 3.125, 22.573], [1.084, 10.105, 17.064], [7.112, 1.378, 21.475], [3.302, 1.377, 22.996], [3.264, 8.248, 15.631], [0.538, 2.233, 12.066], [7.114, 4.877, 21.473], [8.86, 4.551, 15.313], [5.736, 6.446, 18.733], [0.194, 10.026, 18.923], [0.446, 10.125, 20.984], [9.589, 8.189, 19.159], [0.447, 6.627, 20.984], [8.556, 4.879, 22.998], [8.204, 8.485, 17.619], [7.11, 8.378, 21.476], [1.864, 4.875, 21.468], [1.118, 1.358, 19.272], [3.016, 5.0, 17.44], [6.654, 10.445, 15.259], [9.755, 4.961, 18.511], [4.446, 10.126, 22.574], [1.613, 8.537, 19.265], [6.355, 10.382, 17.244], [1.668, 4.936, 19.346], [8.35, 4.366, 17.174], [1.863, 1.377, 21.467], [9.7, 6.627, 22.57], [9.126, 10.284, 17.684], [5.744, 4.876, 22.943], [4.214, 2.49, 17.396], [4.447, 6.625, 22.573], [5.698, 3.126, 20.989], [10.13, 0.911, 16.056], [9.911, 7.368, 16.785], [4.066, 7.702, 13.037], [3.302, 8.376, 22.995], [4.392, 4.843, 18.884], [0.494, 1.377, 22.938], [6.803, 1.419, 19.394], [2.02, 6.749, 17.559], [9.632, 2.576, 17.262], [0.54, 3.241, 18.724], [2.974, 10.127, 21.183], [8.223, 10.127, 21.186], [5.742, 8.376, 22.948], [7.136, 8.416, 15.881], [7.433, 6.328, 17.396], [0.262, 1.138, 12.88], [5.219, 2.934, 15.832], [10.308, 7.313, 15.454], [8.557, 0.353, 15.134], [5.785, 1.658, 14.829], [4.932, 6.298, 16.829], [1.749, 3.514, 17.233], [0.414, 1.214, 14.232], [9.521, 6.893, 14.443], [3.855, 1.362, 18.078], [4.343, 6.413, 12.726], [2.325, 7.376, 15.213], [5.676, 9.558, 13.82], [2.57, 5.989, 15.094], [3.655, 5.23, 14.726], [3.681, 0.117, 17.578], [6.365, 6.77, 15.753], [4.389, 8.303, 18.623]]}, "structure_after_r2SCAN": {"cell_angstrom": [10.5, 10.5, 28.0], "elements": "O O O Si O Si Si Si Si O O O Si O O Si O O Si O Si O O Si O Si O Si O Si O O O O O Si O O Si O Si O O O O O O Si O O O O O O O Si O Si Si Si Si O Si O O O O O Si O O O O Hf O Hf Hf O O O O O O O O O Hf Hf O O O Hf O Hf O O O O Hf O Hf O O O Hf O Hf Hf O O O O Hf Hf Hf O Hf Hf O Hf O O O Hf Hf Hf O O O Hf O Hf O O O O O O O O Hf O O O O O B Ga B O O O O O O B B B O O B O Ga O", "tags": "10100111100101111100001100001000111111010101001000010001111010110101010022122122122221112121112222212211211121221221111211112212122111212111122211111111111111111111", "positions_angstrom": [[3.306, 5.382, 9.349], [8.64, 5.703, 7.281], [2.313, 9.856, 8.944], [5.654, 4.928, 6.471], [6.681, 10.021, 8.58], [5.991, 0.945, 8.833], [8.958, 5.47, 14.004], [3.872, 6.668, 10.101], [1.808, 4.894, 8.976], [6.353, 4.644, 7.917], [8.553, 8.902, 7.162], [10.452, 10.488, 12.142], [1.719, 0.686, 8.262], [8.049, 0.847, 11.804], [7.397, 6.247, 11.414], [9.09, 10.166, 11.327], [4.622, 0.723, 9.675], [8.583, 8.69, 11.809], [2.967, 1.622, 5.693], [2.766, 3.223, 5.382], [8.082, 9.222, 8.66], [2.188, 3.916, 7.75], [7.771, 7.839, 9.44], [1.539, 2.51, 10.76], [8.873, 7.211, 5.134], [7.969, 4.474, 8.128], [9.904, 9.843, 5.122], [2.728, 4.519, 6.335], [9.271, 4.956, 12.481], [0.227, 0.651, 5.663], [0.451, 7.987, 6.503], [4.494, 1.259, 5.199], [7.343, 3.502, 11.767], [9.104, 10.063, 9.672], [8.462, 4.566, 9.687], [2.996, 8.433, 9.013], [1.213, 1.604, 9.468], [6.063, 8.557, 11.37], [8.563, 2.838, 5.74], [3.025, 2.07, 11.276], [8.208, 5.837, 5.71], [6.937, 1.929, 9.709], [2.876, 1.287, 7.287], [5.54, 1.685, 11.935], [8.455, 3.114, 7.354], [5.592, 3.574, 5.606], [4.763, 6.032, 11.254], [9.53, 8.482, 5.949], [0.432, 0.506, 7.278], [6.58, 5.996, 5.663], [1.726, 0.815, 5.0], [2.512, 7.595, 10.361], [4.114, 5.325, 6.597], [0.811, 6.047, 8.289], [7.326, 1.817, 5.324], [7.45, 7.805, 11.029], [3.99, 10.096, 11.994], [4.249, 1.016, 11.234], [5.044, 8.98, 12.558], [1.43, 6.865, 7.037], [7.004, 1.997, 11.33], [1.761, 5.754, 5.886], [8.151, 4.817, 11.285], [1.292, 4.048, 10.26], [8.563, 4.352, 5.054], [4.692, 5.279, 13.4], [5.712, 1.647, 7.438], [4.559, 7.901, 9.237], [5.797, 2.002, 5.867], [7.359, 5.695, 14.258], [2.737, 7.598, 7.668], [9.898, 2.016, 5.359], [8.718, 3.111, 21.04], [10.192, 10.11, 22.424], [1.431, 7.566, 14.804], [10.193, 3.11, 22.424], [2.354, 8.36, 21.321], [7.375, 8.348, 19.102], [0.987, 4.858, 22.792], [3.467, 6.61, 21.037], [7.064, 3.45, 16.924], [6.188, 6.612, 20.843], [9.046, 1.361, 22.853], [3.795, 4.86, 22.851], [8.716, 6.613, 21.04], [7.411, 4.716, 19.204], [6.157, 3.039, 18.806], [3.278, 8.764, 17.343], [0.987, 8.361, 22.795], [4.492, 4.172, 15.462], [6.187, 10.11, 20.843], [5.995, 10.044, 18.771], [4.699, 1.334, 19.218], [0.852, 6.654, 18.647], [0.941, 3.109, 20.836], [6.235, 1.36, 22.8], [3.469, 3.11, 21.036], [9.047, 8.362, 22.853], [4.941, 3.109, 22.427], [1.646, 10.087, 16.94], [7.604, 1.362, 21.328], [3.794, 1.361, 22.85], [3.588, 8.222, 15.488], [0.57, 2.256, 12.018], [7.606, 4.861, 21.326], [9.407, 4.469, 15.22], [6.228, 6.446, 18.615], [0.724, 10.011, 18.776], [0.938, 10.109, 20.837], [10.08, 8.198, 18.963], [0.939, 6.611, 20.838], [9.048, 4.863, 22.852], [8.661, 8.511, 17.442], [7.602, 8.362, 21.33], [2.356, 4.859, 21.321], [1.642, 1.353, 19.124], [3.503, 5.024, 17.281], [7.135, 10.278, 15.093], [10.254, 4.942, 18.404], [4.938, 10.11, 22.427], [2.124, 8.525, 19.134], [7.065, 10.062, 17.124], [2.18, 4.928, 19.191], [8.851, 4.344, 17.076], [2.355, 1.361, 21.32], [10.192, 6.611, 22.424], [9.68, 10.288, 17.531], [6.236, 4.86, 22.797], [4.741, 2.444, 17.236], [4.939, 6.609, 22.427], [6.19, 3.11, 20.842], [10.585, 0.885, 15.941], [10.36, 7.328, 16.59], [4.252, 7.59, 12.962], [3.794, 8.36, 22.849], [4.895, 4.826, 18.72], [0.986, 1.361, 22.792], [7.27, 1.385, 19.213], [2.473, 6.759, 17.42], [10.126, 2.575, 17.156], [1.068, 3.234, 18.56], [3.466, 10.111, 21.037], [8.715, 10.111, 21.04], [6.234, 8.36, 22.802], [7.754, 8.286, 15.581], [7.905, 6.328, 17.292], [0.452, 1.112, 12.795], [5.766, 2.889, 15.692], [10.686, 7.21, 15.246], [9.017, 0.309, 15.016], [6.315, 1.525, 14.802], [5.384, 6.376, 16.725], [2.258, 3.52, 17.058], [0.829, 1.134, 14.101], [9.813, 6.816, 14.28], [4.404, 1.296, 17.888], [4.578, 6.337, 12.551], [2.718, 7.279, 15.076], [5.886, 9.427, 13.82], [3.076, 5.895, 15.08], [4.11, 5.138, 14.587], [4.354, 0.052, 17.333], [6.85, 6.71, 15.649], [4.892, 8.293, 18.556]]}, "run_times": ["melt and quench of 2 cells with the learned potential PET-MAD, 64 runs (164 atoms): 2,203 to 5,410 s each on 4 vCPUs (AMD EPYC, Intel Xeon).", "r²SCAN relaxation, 128 runs (164 atoms): 99 to 746 s each on 16 vCPUs (AMD EPYC, Intel Xeon).", "HSE06 single point, 4 runs (164 atoms): 382 to 985 s each on 16 vCPUs (AMD EPYC, Intel Xeon)."]}